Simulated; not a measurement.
{"formula": "SrYF5", "space_group": "C2/c", "property": "dielectric response", "method": {"name": "r²SCAN perturbation theory, at 0 K", "program": "dft", "known_error": "In our tests against measurements, in r²SCAN, electronic permittivities of main-group and closed-shell compounds were typically 4% too high (65 crystals), and static ones under 20 were 4% off (85, mostly measured at room temperature)."}, "notes": ["The indices and the reflectance, at normal incidence, hold well below the gap and above the vibrations, and the polarisability is by Clausius and Mossotti's relation. A single permittivity is a mean over directions, and the single index and the reflectance follow from the mean electronic permittivity. The principal indices are listed lowest first, and the birefringence is their spread.", "Tensors have x along a and y in the plane of a and b, and a Born tensor is that of the atom at its site's listed position, with a row for each direction of the field. An element's sites are numbered in the structure's order.", "The listed frequencies are harmonic, at Γ and transverse, with each degenerate set given once. Stability away from Γ wasn't calculated.", "The remaining notes are on the crystal's structure and ground state.", "The gap of a halide in r²SCAN is typically 25 to 35% too narrow, by our tests."], "values": {"static_permittivity": 16.1, "electronic_permittivity": 2.37, "ionic_permittivity": 13.7, "refractive_index": 1.54, "principal_refractive_indices": [1.525, 1.547, 1.548], "birefringence": 0.023, "reflectance_below_the_gap": 0.045, "electronic_polarisability_Å3_per_formula_unit": 7.13, "static_permittivity_tensor": [[9.74, 0, -5.45], [0, 8.12, 0], [-5.45, 0, 30.4]], "electronic_permittivity_tensor": [[2.35, 0, 0.03], [0, 2.39, 0], [0.03, 0, 2.37]], "born_charges_e": [{"site": "Sr", "mean": 2.51, "tensor": [[2.5, 0, 0.1], [0, 2.57, 0], [0.09, 0, 2.45]]}, {"site": "Y", "mean": 3.61, "tensor": [[3.55, 0, 0.08], [0, 3.66, 0], [0.08, 0, 3.62]]}, {"site": "F1", "mean": -1.24, "tensor": [[-1.86, 0, 0.01], [0, -0.87, 0], [0.02, 0, -0.98]]}, {"site": "F2", "mean": -1.23, "tensor": [[-1.12, 0.01, 0.01], [0.01, -1.36, -0.13], [0, -0.14, -1.22]]}, {"site": "F3", "mean": -1.21, "tensor": [[-0.98, 0.26, -0.1], [0.24, -1.32, -0.23], [-0.1, -0.28, -1.32]]}], "infrared_active_frequencies_cm-1": [38, 131, 140, 155, 170, 211, 216, 222, 247, 258, 267, 293, 302, 323, 354, 370, 383, 466], "permittivity_that_each_adds": [8.08, 0.68, 0.04, 0.71, 0.37, 1.21, 0.18, 0.2, 0.23, 0.25, 0.29, 0.54, 0.44, 0.01, 0.24, 0.07, 0.1, 0.05], "other_optical_frequencies_cm-1": [71, 111, 128, 133, 141, 158, 183, 209, 212, 253, 262, 266, 287, 312, 312, 345, 357, 365, 394, 399, 418], "highest_polar_longitudinal_frequency_cm-1": 512}, "structure": {"cell": {"a": 4.289, "b": 15.66, "c": 5.673, "beta": 93.2}, "sites": [["Sr", "4e", 0, 0.1766, 0.25], ["Y", "4e", 0, 0.4239, 0.25], ["F", "4e", 0, 0.8757, 0.25], ["F", "8f", 0.0081, 0.3106, 0.0007], ["F", "8f", 0.2354, 0.4617, 0.6028]], "relaxed_in": "r²SCAN", "starting_structure": "a calculated one, made by putting other elements into a structure from the Materials Project or the Crystallography Open Database and relaxing it with the learned potential PET-OMat"}, "ground_state": {"method": "r²SCAN", "program": "dft", "energy_above_hull_meV_per_atom": 16, "magnetic_order": "none"}, "notes_on_the_results": {"notes": ["Of the 13.7 that the ions add to the mean permittivity, 8.08 comes from the vibration at 38 cm⁻¹ (kinetic energy 53% F and 40% Sr) and 1.21 from that at 211 cm⁻¹ (61% F and 38% Y). The polar vibrations' mean frequency, weighted by what each adds and taken over inverse squares, is 49 cm⁻¹.", "The lowest optical vibration's kinetic energy is 53% F and 40% Sr, and the highest one's 93% F.", "The structure's symmetry forbids piezoelectricity."]}, "run_times": {"this_property": ["r²SCAN DFPT Γ-point phonons, permittivity and Born charges with their ground state (14 atoms, 48 k-points, further k-points of its own for the field's response): 29 s on 16 vCPUs (AMD EPYC)."]}}